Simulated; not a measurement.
{"formula": "CoAgZn2", "space_group": "P4/mmm", "property": "orbital make-up of the electronic states", "method": {"name": "r²SCAN, with Löwdin's projections of the states", "program": "our DFT code", "known_error": "In our tests on 61 crystals, our DFT code and VASP agreed within 0.05 eV on a centre and 1 point on a share nine times in ten, but another choice of orbitals often changes a share by 10 to 60% of itself, and typically moves a centre by 0.1 eV, or by 0.3 for an early metal's d and 0.7 for a metal's p."}, "notes": ["Our DFT code projects the states on free atoms' orbitals, made orthogonal by Löwdin's method, and our own script averages over energy, so counts and shares are approximate.", "A shell's centre is the mean energy of the middle 80% of its filled states, over all its element's atoms, and its marks are the means around their 10% and 90% points. Its count includes its share of the bonds, so a formally empty shell has one too.", "In our tests against measurement (in arXiv:1505.05245 and arXiv:2007.11150), r²SCAN put the d states of Zn and Cd 1.6 to 3.2 eV too high.", "Energies are from the Fermi level, and states are counted down to −12 eV, or −17 for Zn 3d. A shell may have gaps between its marks, so its centre is a mean and needn't be a level. Weight in a distant band can pull a mark far out, and the centre too.", "Densities of states are of both spins, and are converged to about 5%, except beside narrow peaks and in dips. Those at the Fermi level are averaged over about 0.1 eV, so beside a steep edge they take in its tail.", "The remaining notes are on the crystal's structure and ground state.", "r²SCAN puts the magnetic metals Cr, Fe and Co too low in energy beside many of their compounds, so one that has been made can seem unstable, most of all where that element is among its competing phases.", "r²SCAN can give a metal moments that are too large, or that the real one lacks, and can choose the wrong order."], "caution": "Some of these results are doubtful; see the notes after them.", "values": {"filled_shells": {"Co 3d": {"electrons_per_atom": 8.0, "centre_eV": -2.05, "lower_mark_eV": -3.8, "upper_mark_eV": -0.7}, "Ag 4d": {"electrons_per_atom": 9.9, "centre_eV": -5.31, "lower_mark_eV": -6.8, "upper_mark_eV": -4.2}, "Zn 3d": {"electrons_per_atom": 10.0, "centre_eV": -7.48, "lower_mark_eV": -7.9, "upper_mark_eV": -6.7}}, "states_at_the_fermi_level_per_eV_per_atom": 0.27, "mean_states_per_eV_per_atom_in_ranges_from_the_fermi_level": {"−1.5 to 0 eV": 0.76, "−0.3 to 0 eV": 0.39, "0 to 0.3 eV": 0.22, "0 to 1.5 eV": 0.37}, "shares_at_the_fermi_level_percent": {"Co 3d": 44, "Ag 4d": 3, "Zn 3d": 2, "the rest": 51}, "states_at_the_fermi_level_per_eV_per_atom_of_its_element": {"Co 3d": 0.47, "Ag 4d": 0.029, "Zn 3d": 0.01}}, "structure": {"cell": {"a": 2.961, "c": 6.263}, "sites": [["Co", "1a", 0, 0, 0], ["Ag", "1b", 0, 0, 0.5], ["Zn", "2h", 0.5, 0.5, 0.2157]], "relaxed_in": "r²SCAN", "starting_structure": "a calculated one from the Alexandria database"}, "ground_state": {"method": "r²SCAN", "program": "our DFT code", "energy_above_hull_meV_per_atom": 52, "magnetic_order": "antiferromagnetic"}, "notes_on_the_results": {"notes": ["Within 1.5 eV of the Fermi level the density of states, per eV and atom and averaged over about 0.1 eV, is highest (1.44) at −1.35 eV. It stays above half of that from −1.53 to −0.83 eV, which reaches beyond those 1.5 eV. Within 1.5 eV of the Fermi level it is lowest (0.21) at +0.25 eV.", "The rest of the states lies in shells that aren't named, such as most elements' outer s, or in no orbital, as between the atoms. At the Fermi level it is so large that the named shells are a poor description. Most metals' empty p shells aren't projected on, so their neighbours' counts and shares take in part of that weight."]}, "run_times": {"this_property": ["Our DFT code, r²SCAN single point with density of states (8 atoms, 486 k-points, 2,816-point k-mesh for the density of states, spin-polarised): 18 s on 16 vCPUs (AMD EPYC)."]}}